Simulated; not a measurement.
{"formula": "Ca4LaAg5", "space_group": "P4/mmm", "property": "optical response and colour of a metal", "method": {"name": "r²SCAN", "program": "dft", "known_error": "In our tests on 21 metals, its reflectance near 633 nm missed the measured one by 4 percentage points in the median, but by 19 to 28 in copper, TiN and AuAl₂, and in an earlier test by 38 in VN."}, "notes": ["The spectrum is that of independent particles, without local fields or spin–orbit coupling. The free electrons' damping isn't calculated, but taken as 0.1 eV. The transitions between bands are smeared by 0.1 eV, and their lifetimes, which would smooth peaks and dips, are left out.", "A reflectance is a flat surface's at normal incidence, and the colour is that of its mirror reflection in daylight. They and ε are means over polarisations. The film is free-standing and has that mean ε, and the sunlight is AM1.5G. The sphere is far smaller than the wavelength, and a value for a range is a mean over photon energy. The dip is the lowest clear local minimum from 390 to 750 nm, and its place is only rough.", "r²SCAN puts the filled d bands of Ag too high, so any transitions from them begin too low, in a true metal by some tenths of an eV. r²SCAN misplaces the f levels of La, so the transitions from or to them are unreliable.", "The lowest plasmon is taken as the first energy at which ε₁ rises through zero with an ε₂ under 2, or under 5 if that zero is sharp. The strongest peak of energy loss can lie far higher. Over 8 eV ε₁ often grazes zero, so the plasmon can be many eV wide, and another zero could have counted. Its energy hasn't been tested against measurement."], "structure": {"cell": {"a": 3.69, "c": 18.767}, "sites": [["Ca", "2g", 0, 0, 0.2048], ["Ca", "2g", 0, 0, 0.4021], ["La", "1a", 0, 0, 0], ["Ag", "1d", 0.5, 0.5, 0.5], ["Ag", "2h", 0.5, 0.5, 0.1054], ["Ag", "2h", 0.5, 0.5, 0.3041]], "relaxed_in": "r²SCAN", "starting_structure": "a calculated one from the Alexandria database"}, "values": {"unscreened_plasma_energy_of_free_electrons_eV": 4.57, "least_unscreened_plasma_energy_over_polarisations_eV": 3.91, "polarisation_of_plasmon_and_onset": "across c", "lowest_plasmon_eV": 10.22, "interband_onset_eV": null, "reflectance_percent": {"450 nm": 48, "550 nm": 64, "633 nm": 59, "650 nm": 61}, "permittivity_at_633_nm": {"ε1": -6.1, "ε2": 9.0}, "dip_in_reflectance": {"wavelength_nm": 610, "reflectance_percent": 59}, "interband_ε2": {"0.5 eV": 77, "0.75 eV": 31, "1 eV": 14, "1.25 eV": 9.4, "1.5 eV": 8.5, "2 eV": 9.0, "3 eV": 4.8, "5 eV": 3.4}, "plasmonic_quality_−ε1/ε2_at_633_nm": 0.68, "colour_CIELAB": {"L*": 83, "a*": -7, "b*": 12, "C*": 14}, "sunlight_absorbed_by_an_opaque_piece_percent": 31, "daylight_through_a_10_nm_film_percent": 45, "width_of_hyperbolic_range_eV": 0.0, "absorption_of_a_small_sphere_in_water_um2_per_um3": {"400 to 700 nm": 42, "700 to 1350 nm": 6.9}, "mean_interband_ε2_from_800_to_2500_nm": 22}, "ground_state": {"method": "r²SCAN", "program": "dft", "energy_above_hull_meV_per_atom": 30, "magnetic_order": "none"}, "notes_on_the_results": {"notes": ["The free electrons' plasma energy is 4.57 eV (4.9 across c and 3.9 along c). The plasmon is given for light polarised across c, where the crystal conducts best. That polarisation's ε₁ first rises through zero at 3.80 eV, but with an ε₂ of 3.2 that is too damped to count as a plasmon. With such a loss a zero counts only if its width is under a fifth of its energy, and this one's width is 1.70 eV. The lowest zero that is sharp, or has little loss, is the plasmon at 10.22 eV.", "Up to 8 eV, the mean ε₂ of the transitions between bands has a local peak of 5.1 at 4.6 eV. For light polarised across c, the ε₂ of the transitions between bands is already over 1 at 0.3 eV, the lowest energy that is looked at, so no onset is given. A clear window, in which it stays under 1 just above the plasmon, is looked for only where the plasmon lies under 5 eV.", "At 633 nm, depending on the polarisation, it reflects 63% across c and 53% along c, a contrast of 10 points.", "Between 0.5 and 5 eV, a small sphere of it in water absorbs with its most prominent peak at 3.44 eV, where its cross-section for each volume is 77 μm² per μm³ and ε is −1.7 + 3.6i for the polarisation that absorbs most. The sphere's plasmon needs ε₁ near −3.5 and a small ε₂.", "From 5.72 eV to 5.99 eV, ε₁ is negative for one polarisation and positive for another, and that is the widest of several such stretches. But to count as hyperbolic it has to be larger in size than ε₂ in both, and no such range is 0.05 eV wide. Within that stretch it comes nearest at 5.95 eV, where ε is 0.06 + 3.8i across c and −0.05 + 3.8i along c."]}, "run_times": {"this_property": ["r²SCAN single point with independent-particle optics (10 atoms, 288 k-points, 179 bands, k·p interpolation between the k-points): 2.3 min on 4 vCPUs (AMD EPYC)."]}}